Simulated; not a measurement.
{"formula": "Mg30CdZnO32", "space_group": "P4/mmm", "property": "dielectric response", "method": {"name": "r²SCAN perturbation theory, at 0 K", "program": "dft", "known_error": "In our tests against measurements, in r²SCAN, electronic permittivities of main-group and closed-shell compounds were typically 4% too high (65 crystals), and static ones under 20 were 4% off (85, mostly measured at room temperature)."}, "notes": ["But for a few atoms, the crystal's cell is nearly 32 copies of a smaller one. The smaller cell's bands and phonon branches are folded into this one's zone, so a gap may be direct, or a state or mode lie at Γ, only by that folding.", "The indices and the reflectance, at normal incidence, hold well below the gap and above the vibrations, and the polarisability is by Clausius and Mossotti's relation. A single permittivity is a mean over directions, and the single index and the reflectance follow from the mean electronic permittivity. The principal indices are listed lowest first, and the birefringence is their spread.", "Tensors have x along a and y in the plane of a and b, and a Born tensor is that of the atom at its site's listed position, with a row for each direction of the field. An element's sites are numbered in the structure's order.", "The listed frequencies are harmonic, at Γ and transverse, with each degenerate set given once. Stability away from Γ wasn't calculated.", "The remaining notes are on the crystal's structure and ground state.", "The gap in r²SCAN is typically 20 to 30% too narrow, by our tests."], "values": {"static_permittivity": 10.6, "electronic_permittivity": 3.11, "ionic_permittivity": 7.47, "refractive_index": 1.76, "principal_refractive_indices": [1.762, 1.762, 1.769], "birefringence": 0.007, "reflectance_below_the_gap": 0.076, "electronic_polarisability_Å3_per_formula_unit": 59.7, "static_permittivity_tensor": [[10.7, 0, 0], [0, 10.7, 0], [0, 0, 10.4]], "electronic_permittivity_tensor": [[3.1, 0, 0], [0, 3.1, 0], [0, 0, 3.13]], "born_charges_e": [{"site": "Mg1", "mean": 1.98, "tensor": [[1.98, 0, 0], [0, 1.98, 0], [0, 0, 1.97]]}, {"site": "Mg2", "mean": 1.99, "tensor": [[1.99, 0, 0], [0, 1.99, 0], [0, 0, 1.98]]}, {"site": "Mg3", "mean": 2.01, "tensor": [[2.1, 0, 0], [0, 1.96, 0], [0, 0, 1.97]]}, {"site": "Mg4", "mean": 2.02, "tensor": [[2.12, 0, 0], [0, 1.96, 0], [0, 0, 1.97]]}, {"site": "Mg5", "mean": 1.99, "tensor": [[2.0, 0.07, 0], [0.07, 2.0, 0], [0, 0, 1.97]]}, {"site": "Mg6", "mean": 2.0, "tensor": [[2.0, 0.05, 0], [0.05, 2.0, 0], [0, 0, 1.99]]}, {"site": "Mg7", "mean": 2.0, "tensor": [[1.99, 0, 0], [0, 2.02, 0], [0, 0, 1.99]]}, {"site": "Mg8", "mean": 1.98, "tensor": [[2.0, 0, -0.01], [0, 1.94, 0], [-0.01, 0, 2.0]]}, {"site": "Cd", "mean": 2.17, "tensor": [[2.13, 0, 0], [0, 2.13, 0], [0, 0, 2.26]]}, {"site": "Zn", "mean": 2.22, "tensor": [[2.16, 0, 0], [0, 2.16, 0], [0, 0, 2.35]]}, {"site": "O1", "mean": -2.0, "tensor": [[-2.0, 0, 0], [0, -2.0, 0], [0, 0, -1.99]]}, {"site": "O2", "mean": -2.04, "tensor": [[-1.85, 0, 0], [0, -1.85, 0], [0, 0, -2.41]]}, {"site": "O3", "mean": -2.01, "tensor": [[-2.08, 0, 0], [0, -1.96, 0], [0, 0, -2.0]]}, {"site": "O4", "mean": -2.0, "tensor": [[-1.99, 0, 0], [0, -2.04, 0], [0, 0, -1.97]]}, {"site": "O5", "mean": -2.01, "tensor": [[-1.99, 0, 0], [0, -2.04, 0], [0, 0, -1.99]]}, {"site": "O6", "mean": -2.02, "tensor": [[-2.2, 0, 0], [0, -1.91, 0], [0, 0, -1.96]]}, {"site": "O7", "mean": -2.03, "tensor": [[-2.21, 0, 0], [0, -1.91, 0], [0, 0, -1.98]]}, {"site": "O8", "mean": -1.98, "tensor": [[-1.98, -0.03, 0.01], [-0.03, -1.98, 0.01], [0, 0, -1.98]]}], "infrared_active_frequencies_cm-1": [140, 141, 155, 213, 230, 242, 258, 259, 263, 267, 270, 288, 301, 306, 306, 312, 323, 325, 350, 351, 352, 355, 359, 364, 383, 385, 389, 398, 401, 406, 411, 414, 416, 418, 422, 442, 444, 448, 472, 472, 497, 518, 527, 534, 537, 560, 573, 579, 580, 582, 613, 615], "permittivity_that_each_adds": [0.02, 0.0, 0.17, 0.0, 0.04, 0.02, 0.01, 0.0, 0.0, 0.0, 0.02, 0.0, 0.0, 0.0, 0.05, 0.01, 0.11, 0.33, 0.0, 0.24, 0.05, 0.13, 0.01, 0.31, 1.18, 3.62, 0.88, 0.0, 0.0, 0.07, 0.0, 0.02, 0.01, 0.0, 0.01, 0.0, 0.0, 0.0, 0.0, 0.0, 0.0, 0.0, 0.0, 0.01, 0.0, 0.03, 0.0, 0.03, 0.04, 0.02, 0.01, 0.0], "other_optical_frequencies_cm-1": [211, 215, 217, 217, 220, 254, 255, 255, 255, 258, 260, 267, 268, 270, 288, 314, 315, 316, 317, 317, 318, 319, 320, 322, 323, 336, 338, 339, 340, 340, 343, 345, 353, 356, 358, 361, 365, 369, 370, 370, 370, 373, 373, 380, 389, 392, 400, 407, 410, 411, 411, 411, 413, 414, 418, 423, 435, 440, 443, 445, 448, 449, 450, 450, 451, 464, 464, 483, 486, 494, 495, 499, 542, 567, 568, 581, 584, 585, 587, 602, 602, 616, 636, 637, 649], "highest_polar_longitudinal_frequency_cm-1": 713}, "structure": {"cell": {"a": 8.461, "c": 8.45}, "sites": [["Mg", "1a", 0, 0, 0], ["Mg", "1b", 0, 0, 0.5], ["Mg", "2e", 0, 0.5, 0.5], ["Mg", "2f", 0, 0.5, 0], ["Mg", "4j", 0.2477, 0.2477, 0], ["Mg", "4k", 0.2499, 0.2499, 0.5], ["Mg", "8s", 0.2498, 0, 0.2503], ["Mg", "8t", 0.2473, 0.5, 0.2526], ["Cd", "1c", 0.5, 0.5, 0], ["Zn", "1d", 0.5, 0.5, 0.5], ["O", "2g", 0, 0, 0.2503], ["O", "2h", 0.5, 0.5, 0.2629], ["O", "4i", 0, 0.5, 0.2514], ["O", "4l", 0.2481, 0, 0], ["O", "4m", 0.2491, 0, 0.5], ["O", "4n", 0.2368, 0.5, 0], ["O", "4o", 0.2441, 0.5, 0.5], ["O", "8r", 0.2505, 0.2505, 0.2498]], "relaxed_in": "r²SCAN", "starting_structure": "a calculated one from the Materials Project"}, "ground_state": {"method": "r²SCAN", "program": "dft", "energy_above_hull_meV_per_atom": 17, "magnetic_order": "none"}, "notes_on_the_results": {"notes": ["Of the 7.47 that the ions add to the mean permittivity, 3.62 comes from the vibration at 385 cm⁻¹ (kinetic energy 60% O and 40% Mg), 1.18 from that at 383 cm⁻¹ (56% Mg and 42% O) and 0.88 from that at 389 cm⁻¹ (57% Mg and 41% O). The lowest vibration that adds 0.1 or more is at 155 cm⁻¹ (58% Zn, 18% Cd and 16% Mg), and adds 0.17. The polar vibrations' mean frequency, weighted by what each adds and taken over inverse squares, is 356 cm⁻¹.", "The lowest optical vibration's kinetic energy is 64% Cd, 14% Mg, 12% O and 10% Zn, and the highest one's 89% O and 11% Mg.", "The structure's symmetry forbids piezoelectricity."]}, "run_times": {"this_property": ["r²SCAN DFPT Γ-point phonons, permittivity and Born charges with their ground state (64 atoms, 3×3×3 k-mesh, further k-points of its own for the field's response): 4.8 min on 16 vCPUs (AMD EPYC)."]}}